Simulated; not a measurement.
{"formula": "FePt2Cu", "space_group": "P4/mmm", "property": "surface energy and work function", "of": {"face": "(1 1 1)", "termination": "FePt2Cu, with FePt2Cu at 2.19 Å beneath it as cut"}, "method": {"name": "r²SCAN on a slab", "program": "dft", "known_error": "In our r²SCAN tests on four faces of Fe and Ni, work functions were 0.25 to 1.0 eV too low, and Fe's mean surface energy matched measurement; other magnets' are untested."}, "notes": ["Those differ slightly, which adds to the error of any difference between the runs, and can by itself fail a check.", "The slab was started in the crystal's magnetic order, and no other was tried at the face.", "The surface stress is rough: in our test on one face of a metal, it went from 0.8 to 1.9 N/m with the mesh and the thickness.", "The moments are sizes, for each element's outermost atoms, however deep those lie. Each is within a sphere whose radius is about 0.4 of its atom's shortest bond, so a change in that bond at the face changes the value by that alone.", "The cut breaks 16.0 Fe–Pt (2.64 Å), 16.0 Pt–Cu (2.64 Å), 8.0 Fe–Cu (2.78 Å) and 8.0 Pt–Pt (2.78 Å) bonds per nm², for the two new faces together.", "The slab is bare and stoichiometric. A learned potential (PET-OMat) chose its cut and starting positions, from which r²SCAN relaxed it. A reconstruction may have been missed, and no other thickness was tried.", "The values leave out spin–orbit coupling.", "The remaining notes are on the crystal's structure and ground state.", "r²SCAN puts the magnetic metals Cr, Fe and Co too low in energy beside many of their compounds, so one that has been made can seem unstable, most of all where that element is among its competing phases.", "r²SCAN can give a metal moments that are too large, or that the real one lacks, and can choose the wrong order."], "caution": "The crystal's structure or ground state is in some doubt; see the notes after the results.", "values": {"surface_energy_J_per_m2": 1.81, "work_function_eV": 5.14, "tensile_surface_stress_averaged_over_directions_N_per_m": 3.0, "outer_atoms_move_out_from_slab_middle_A": {"Pt": -0.04, "Fe": -0.04, "Cu": 0.05}, "moment_within_spheres_of_topmost_atoms_μB": {"Fe": 3.52}, "their_moment_within_spheres_in_the_crystal_μB": {"Fe": 3.5}}, "structure": {"cell": {"a": 3.936, "c": 3.533}, "sites": [["Fe", "1a", 0, 0, 0], ["Pt", "2e", 0, 0.5, 0.5], ["Cu", "1c", 0.5, 0.5, 0]], "relaxed_in": "r²SCAN", "starting_structure": "a calculated one from the Materials Project", "slab": {"atoms": 40, "thickness_A": 10.9, "surface_cell": {"a": 5.57, "b": 9.0, "gamma": 90.0}}}, "ground_state": {"method": "r²SCAN", "program": "dft", "energy_above_hull_meV_per_atom": 21, "magnetic_order": "antiferromagnetic"}, "notes_on_the_results": {"notes": ["The remaining notes are on the crystal's structure and ground state.", "The crystal lies 21 meV per atom above another structure of this formula, one from OQMD in space group I4/mmm."]}, "run_times": {"this_property": ["The learned potential PET-OMat, first guess at the structure, which DFT may not use (8 atoms): 10 s on 4 vCPUs (AMD EPYC).", "The learned potential PET-OMat, screening and relaxations of candidate slabs, 3 runs (at most 96 atoms): from 19 s (1 face) to 1.8 min (13 faces) on 16 vCPUs, summing to 2.5 min.", "r²SCAN relaxation in a fixed cell, 3 runs (spin-polarised, cell with vacuum, 4 steps): from 59 s (24 atoms, 49 k-points) to 77 s (40 atoms, 35 k-points) on 16 vCPUs (AMD EPYC), summing to 3.3 min.", "r²SCAN single point, 6 runs (spin-polarised): from 20 s (8 atoms, 1,900 k-points) to 5.3 min (40 atoms, 70 k-points, cell with vacuum) on 16 vCPUs (AMD EPYC), summing to 10 min.", "r²SCAN relaxation in a fixed cell, with its SCF unconverged (24 atoms, 49 k-points, spin-polarised, cell with vacuum): 9.6 min on 16 vCPUs (AMD EPYC).", "r²SCAN relaxation in a fixed cell (24 atoms, 49 k-points, spin-polarised, cell with vacuum, 3 steps): 21 min on 16 vCPUs (AMD EPYC).", "r²SCAN single point (24 atoms, 100 k-points, spin-polarised, cell with vacuum): 5.4 min on 16 vCPUs (AMD EPYC).", "Together these used 14 vCPU-hours.", "These runs were for 4 cuts of its faces together."]}}